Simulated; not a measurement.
{"formula": "HfRhBi", "space_group": "F-43m", "property": "elastic stiffness", "method": {"name": "r²SCAN, from the stresses under strains of about 1% with the atoms relaxed, at 0 K", "program": "dft", "known_error": "In our tests of r²SCAN on semiconductors and insulators without moments, the bulk modulus was typically 6% from the measured one (167 crystals), and the shear modulus 4%, mostly too high (57)."}, "notes": ["The constants are the independent ones, in Voigt's notation.", "The first three moduli are a polycrystal's, as Hill's means of Reuss's and Voigt's bounds, and they give the sound speeds and the Debye temperature. The hydrostatic bulk modulus is a single crystal's, in the limit of zero pressure. The minimum conductivity is Cahill's estimate of what vibrations alone would carry in the same solid fully disordered, at high temperature, and isn't the crystal's.", "An elastically stable crystal can still have unstable vibrations.", "The values leave out spin–orbit coupling.", "The remaining notes are on the crystal's structure and ground state.", "The ground state's two gaps alone don't show whether spin–orbit coupling has inverted the bands.", "Without spin–orbit coupling, the gap in r²SCAN of a compound of Pb, Bi or Po can be far wider than the real one, as it is in PbTe and Bi₂Te₃."], "values": {"bulk_modulus_GPa": 139, "shear_modulus_GPa": 56.8, "young_modulus_GPa": 150, "poisson_ratio": 0.32, "elastically_stable": true, "elastic_constants_GPa": {"C11": 216, "C12": 100, "C44": 56.3}, "density_g_per_cm3": 12.6, "hydrostatic_bulk_modulus_GPa": 139, "bulk_modulus_bounds_GPa": [139, 139], "shear_modulus_bounds_GPa": [56.8, 56.8], "universal_anisotropy_index": 0.0, "bulk_over_shear_modulus": 2.44, "young_moduli_along_x_y_z_GPa": [152, 152, 152], "linear_compressibilities_along_x_y_z_per_TPa": [2.4, 2.4, 2.4], "longitudinal_sound_speed_km_per_s": 4.14, "transverse_sound_speed_km_per_s": 2.13, "mean_sound_speed_km_per_s": 2.38, "debye_temperature_K": 255, "minimum_lattice_thermal_conductivity_W_per_m_K": 0.6}, "structure": {"cell": {"a": 6.379}, "sites": [["Hf", "4a", 0, 0, 0], ["Rh", "4c", 0.25, 0.25, 0.25], ["Bi", "4b", 0.5, 0.5, 0.5]], "relaxed_in": "r²SCAN", "starting_structure": "a calculated one, made by putting other elements into a structure from the Materials Project or the Crystallography Open Database and relaxing it with the learned potential PET-OMat"}, "ground_state": {"method": "r²SCAN", "program": "dft", "energy_above_hull_meV_per_atom": 0, "magnetic_order": "none"}, "run_times": {"this_property": ["r²SCAN relaxation in a fixed cell for the elastic constants, 2 runs (3 atoms, 9×9×9 k-mesh, 4 steps): 22 s each on 4 vCPUs (AMD EPYC)."]}}